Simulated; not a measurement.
{"material": "AlN with C on 2.08% of the anion sites and O on 2.08% of the anion sites, stress-free", "wanted": "its permittivity, stiffness and piezoelectric constants", "series": ["Wurtzites with 1 C on anion sites and 1 O on anion sites, in a cell of 48 formula units, stress-free: the host changes", "AlN with n C on anion sites and n O on anion sites, in a cell of 48 formula units, stress-free: the number n changes"], "method": "Plane-wave PAW DFT in our DFT code, at 0 K, in a neutral periodic cell of 48 formula units, Al48CN46O, with a smooth cutoff centred at 570 eV (510 in HSE06). Structures were searched with the learned potential PET-MAD, and relaxed on the forces of r²SCAN+rVV10. Vacancies and guest anions are on the lowest sites that a search of the stress-free phase found. The cell's a and c are relaxed, and it keeps its hexagonal shape. Values in r²SCAN, PBEsol, LDA and HSE06 are each relaxed again in that functional, on its own lattice. Gaps are between the last filled and the first empty level on four k-points that include Γ, after a search for lower electronic states. Optical permittivities and Born charges are by perturbation theory, on k-points that our DFT code refines. The ions' harmonic response, the stiffness and the Berry phases are by finite differences on the k-point (¼, ¼, ¼), and in HSE06 on those four points.", "definitions": "Permittivities are relative and at fixed strain, stiffnesses are at fixed field, and piezoelectric constants are the proper ones. All are those of one domain, with no part from moving walls, hopping defects or a change of phase. Axis 3 is c, from a cation to the anion that it bonds along c, and the tensors are averaged about it. d33f = e33/C33 and e31f = e31 − e33·C13/C33 are a clamped film's, kt² = e33²/(e33² + ε₀·ε33·C33), and the sound speed is the longitudinal one at open circuit. The effective polar frequency is that at which one vibration with all the Born charges' strength would give the ions' part of the permittivity. The shifts are means along axis 3, for a field or a strain along it, and linearity is tested only there. Coordinations are Hoppe's effective ones.", "known_errors": ["Mean errors of r²SCAN+rVV10 against measurements at room temperature, with marks that were set beforehand: undoped wurtzites' stiffness, 5% on 15 values (mark 10%); undoped wurtzites' piezoelectric constants, 17% on 6 values (mark 20%); undoped wurtzites' static permittivity, 8% on 5 values (mark 15%); AlScN's stiffness, 5% on 14 values (mark 10%) and 8% on 6 changes with doping (mark 50%); AlScN's piezoelectric constants e, 10% on 11 values (mark 20%) and 22% on 2 changes with doping (mark 50%); AlScN's piezoelectric constants d, 13% on 7 values (mark 30%); d33 in wurtzite alloys other than AlScN, 57% on 4 values (mark 30%), which misses; their gain in d33, 37% on 6 changes with doping (mark 50%); AlN alloys' coupling, 36% on 7 values (mark 30%) and 65% on 2 changes with doping (mark 50%), which misses; AlN alloys' sound speed, 6% on 5 values (mark 7%) and 20% on 3 changes with doping (mark 50%); AlN alloys' static permittivity, 19% on 8 values (mark 20%); wurtzites' optical permittivity, 12% on 11 values (mark 10%) and 37% on 5 changes with doping (mark 50%), which misses.", "For AlN and its alloys alone, the sizes were off by these amounts: static permittivity −35 to +15% (9 values); constants e −13 to +24% (14 values); constants d −22 to +28% (9 values); coupling −4 to +94% (7 values); stiffness −16 to +14% (19 values); optical permittivity −6 to −3% (3 values).", "Most alloys' measured values are films' or resonators', and laboratories differ by up to about half, so that error may not all be the method's. Strained films, GaN's piezoelectric constants and hosts other than AlN, GaN and ZnO weren't checked against measurements.", "Against denser k-meshes, in three alloys, the semilocal permittivities, stiffnesses and e33 moved by 0.2% at most, and the shears' e by under 2%.", "In 8 polar cells VASP, along our DFT code's patterns of shifts, differed on average by 12.6% in the ions' part of ε33, 1.2% in e33 and 0.3% in C33.", "In 12 nitride alloys, the standard deviation between two or three quasi-random arrangements was 0 to 8% in e33, 1 to 12% in d33f and 0 to 5% in ε33."], "phases": {"wurtzite": {"static_permittivity_33": {"r²SCAN+rVV10": 9.65, "r²SCAN": 9.63, "PBEsol": 10.42, "LDA": 10.16, "HSE06": 9.61}, "static_permittivity_11": {"r²SCAN+rVV10": 7.75, "r²SCAN": 7.77, "PBEsol": 8.26, "LDA": 8.06, "HSE06": 7.73}, "optical_permittivity_33": {"r²SCAN+rVV10": 4.41, "r²SCAN": 4.39, "PBEsol": 4.8, "LDA": 4.7, "HSE06": 4.33}, "optical_permittivity_11": {"r²SCAN+rVV10": 4.2, "r²SCAN": 4.19, "PBEsol": 4.56, "LDA": 4.46, "HSE06": 4.14}, "e33_C_per_m2": {"r²SCAN+rVV10": 1.36, "r²SCAN": 1.32, "PBEsol": 1.41, "LDA": 1.47, "HSE06": 1.38}, "e31_C_per_m2": {"r²SCAN+rVV10": -0.62, "r²SCAN": -0.59, "PBEsol": -0.66, "LDA": -0.69, "HSE06": -0.62}, "e15_C_per_m2": {"r²SCAN+rVV10": -0.3, "r²SCAN": -0.28, "PBEsol": -0.32, "LDA": -0.34, "HSE06": -0.3}, "d33_pm_per_V": {"r²SCAN+rVV10": 5.0, "r²SCAN": 4.8, "PBEsol": 5.8, "LDA": 5.8, "HSE06": 5.1}, "d31_pm_per_V": {"r²SCAN+rVV10": -2.1, "r²SCAN": -2.0, "PBEsol": -2.5, "LDA": -2.5, "HSE06": -2.1}, "d15_pm_per_V": {"r²SCAN+rVV10": -2.4, "r²SCAN": -2.3, "PBEsol": -2.9, "LDA": -3.0, "HSE06": -2.5}, "d33f_pm_per_V": {"r²SCAN+rVV10": 3.76, "r²SCAN": 3.64, "PBEsol": 4.28, "LDA": 4.24, "HSE06": 3.85}, "e31f_C_per_m2": {"r²SCAN+rVV10": -1.01, "r²SCAN": -0.97, "PBEsol": -1.11, "LDA": -1.15, "HSE06": -1.03}, "thickness_coupling_kt2_percent": {"r²SCAN+rVV10": 5.6, "r²SCAN": 5.3, "PBEsol": 6.2, "LDA": 6.5, "HSE06": 5.9}, "C33_GPa": {"r²SCAN+rVV10": 361, "r²SCAN": 361, "PBEsol": 330, "LDA": 346, "HSE06": 358}, "C11_GPa": {"r²SCAN+rVV10": 405, "r²SCAN": 404, "PBEsol": 375, "LDA": 393, "HSE06": 404}, "C12_GPa": {"r²SCAN+rVV10": 142, "r²SCAN": 139, "PBEsol": 138, "LDA": 145, "HSE06": 142}, "C13_GPa": {"r²SCAN+rVV10": 105, "r²SCAN": 102, "PBEsol": 104, "LDA": 109, "HSE06": 107}, "C44_GPa": {"r²SCAN+rVV10": 122, "r²SCAN": 122, "PBEsol": 110, "LDA": 115, "HSE06": 122}, "sound_speed_along_c_km_per_s": {"r²SCAN+rVV10": 10.82, "r²SCAN": 10.82, "PBEsol": 10.42, "LDA": 10.55, "HSE06": 10.78}, "gap_eV": {"r²SCAN+rVV10": 4.35, "r²SCAN": 4.37, "PBEsol": 3.64, "LDA": 3.9, "HSE06": 5.06}, "lattice_constants_A": {"r²SCAN+rVV10": [3.109, 4.976], "r²SCAN": [3.113, 4.983], "PBEsol": [3.119, 4.985], "LDA": [3.094, 4.946], "HSE06": [3.11, 4.972]}, "what_explains_them_in_r²SCAN+rVV10": {"c_over_a": 1.6, "mean_u": 0.3859, "least_and_most_buckling_of_a_column_A": [0.1, 0.59], "volume_per_cation_site_A3": 20.83, "density_g_per_cm3": 3.268, "by_element": {"Al": {"coordination": 4.0, "bond_A": 1.89, "bader_charge_e": 2.5, "born_charge_11_33_e": [2.53, 2.68], "shift_against_N_pm_per_MV_per_cm": 0.22, "shift_against_N_pm_per_percent_of_strain": 0.9}, "N": {"coordination": 4.0, "bond_A": 1.889, "bader_charge_e": -2.5, "born_charge_11_33_e": [-2.53, -2.69]}, "C": {"coordination": 4.7, "bond_A": 1.96, "bader_charge_e": -3.16, "born_charge_11_33_e": [-2.52, -2.91], "shift_against_N_pm_per_MV_per_cm": -0.02, "shift_against_N_pm_per_percent_of_strain": -0.13}, "O": {"coordination": 3.0, "bond_A": 1.856, "bader_charge_e": -1.76, "born_charge_11_33_e": [-2.38, -2.1], "shift_against_N_pm_per_MV_per_cm": -0.41, "shift_against_N_pm_per_percent_of_strain": 3.08}}, "vacancies'_and_guest_anions'_sites": [{"what": "C", "bonded_sites": ["Al", "Al", "Al", "Al"]}, {"what": "O", "bonded_sites": ["Al", "Al", "Al", "Al"]}], "effective_polar_frequency_11_33_per_cm": [680, 594], "ions'_part_of_the_permittivity_33": {"linear": 5.24, "between fields of ±1 MV/cm": 5.24}, "with_the_ions_clamped": {"e33_C_per_m2": -0.41, "C33_GPa": 459}, "ions'_part_of_e33_C_per_m2": {"linear": 1.77, "between strains of ±0.5%": 1.77}}}}, "changes": {"from": "AlN, stress-free", "the wurtzite phase's static permittivity along c": {"r²SCAN+rVV10": 0.5, "r²SCAN": 0.46, "PBEsol": 0.63, "LDA": 0.63, "HSE06": 0.46, "methods_agree_on_the_sign": "yes"}, "the wurtzite phase's e33, in C/m²": {"r²SCAN+rVV10": -0.15, "r²SCAN": -0.14, "PBEsol": -0.18, "LDA": -0.17, "HSE06": -0.15, "methods_agree_on_the_sign": "yes"}, "the wurtzite phase's d33 with its plane clamped, in pm/V": {"r²SCAN+rVV10": -0.16, "r²SCAN": -0.17, "PBEsol": -0.2, "LDA": -0.19, "HSE06": -0.17, "methods_agree_on_the_sign": "yes"}, "the wurtzite phase's thickness coupling kt², in %": {"r²SCAN+rVV10": -1.2, "r²SCAN": -1.1, "PBEsol": -1.4, "LDA": -1.4, "HSE06": -1.2, "methods_agree_on_the_sign": "yes"}, "the wurtzite phase's C33, in GPa": {"r²SCAN+rVV10": -23, "r²SCAN": -23, "PBEsol": -24, "LDA": -25, "HSE06": -23, "methods_agree_on_the_sign": "yes"}}, "r²SCAN+rVV10_structure_of_the_wurtzite_phase": {"cell_A": [[9.328, 0.0, 0.0], [0.0, 10.771, 0.0], [0.0, 0.0, 9.951]], "fractional_positions": {"Al": "0.0007 0.0001 0.0009; 0.1667 0.2500 0.0021; 0.9994 0.1664 0.2508; 0.1667 0.4157 0.2514; 0.9997 0.0002 0.5020; 0.1667 0.2496 0.5005; 0.0004 0.1670 0.7520; 0.1667 0.4167 0.7514; 0.0003 0.5000 0.0012; 0.1667 0.7500 0.0013; 0.0014 0.6651 0.2519; 0.1667 0.9166 0.2522; 0.0004 0.4998 0.5016; 0.1667 0.7501 0.5013; 0.0000 0.6668 0.7512; 0.1667 0.9166 0.7511; 0.3327 0.0000 0.0009; 0.4995 0.2507 0.0011; 0.3339 0.1664 0.2508; 0.4989 0.4187 0.2517; 0.3336 0.0002 0.5020; 0.4999 0.2502 0.5018; 0.3329 0.1670 0.7520; 0.5002 0.4166 0.7513; 0.3331 0.5000 0.0012; 0.4996 0.7492 0.0010; 0.3319 0.6651 0.2518; 0.4915 0.9120 0.2474; 0.3329 0.4998 0.5016; 0.5000 0.7498 0.5019; 0.3333 0.6668 0.7512; 0.4992 0.9163 0.7535; 0.6667 0.0000 0.0116; 0.8339 0.2507 0.0011; 0.6667 0.1760 0.2473; 0.8345 0.4187 0.2517; 0.6667 0.0002 0.4285; 0.8335 0.2502 0.5018; 0.6667 0.1674 0.7535; 0.8331 0.4166 0.7513; 0.6667 0.4999 0.0018; 0.8337 0.7492 0.0010; 0.6667 0.6673 0.2509; 0.8419 0.9120 0.2474; 0.6667 0.5002 0.5008; 0.8334 0.7498 0.5019; 0.6667 0.6661 0.7519; 0.8341 0.9163 0.7535", "N": "0.0040 0.0001 0.1908; 0.1667 0.2495 0.1926; 0.9995 0.1665 0.4422; 0.1667 0.4162 0.4424; 0.9984 0.0004 0.6930; 0.1667 0.2499 0.6918; 0.0003 0.1668 0.9422; 0.1667 0.4164 0.9420; 0.0014 0.4998 0.1920; 0.1667 0.7500 0.1926; 0.0003 0.6662 0.4430; 0.1667 0.9171 0.4435; 0.9998 0.4999 0.6924; 0.1667 0.7502 0.6920; 0.0005 0.6665 0.9415; 0.1667 0.9163 0.9409; 0.3294 0.0000 0.1908; 0.4973 0.2542 0.1910; 0.3338 0.1665 0.4421; 0.4995 0.4172 0.4429; 0.3350 0.0004 0.6930; 0.5006 0.2485 0.6929; 0.3331 0.1668 0.9422; 0.5000 0.4171 0.9416; 0.3319 0.4998 0.1920; 0.4973 0.7458 0.1910; 0.3330 0.6662 0.4430; 0.4947 0.9139 0.4422; 0.3335 0.4999 0.6924; 0.5012 0.7512 0.6930; 0.3329 0.6665 0.9415; 0.5003 0.9167 0.9431; 0.8360 0.2542 0.1910; 0.6667 0.1723 0.4421; 0.8338 0.4172 0.4429; 0.8327 0.2485 0.6930; 0.6667 0.1665 0.9432; 0.8333 0.4171 0.9416; 0.6667 0.5004 0.1927; 0.8360 0.7458 0.1910; 0.6667 0.6671 0.4422; 0.8386 0.9139 0.4422; 0.6667 0.4999 0.6919; 0.8321 0.7512 0.6930; 0.6667 0.6663 0.9422; 0.8330 0.9167 0.9431", "C": "0.6667 0.0002 0.2106", "O": "0.6667 0.0000 0.7094"}}, "run_times": ["one phase's search with PET-MAD, and its r²SCAN+rVV10 relaxations in our DFT code, 2 runs (96 atoms): 463 to 793 s each on 8 vCPUs (AMD EPYC, Intel Xeon).", "r²SCAN+rVV10 relaxations and responses to fields and strains, for 1 phase, in our DFT code (96 atoms): 713 s on 16 vCPUs (Intel Xeon).", "the phases relaxed again in r²SCAN, in our DFT code, with steps from PET-MAD (96 atoms): 89 s on 8 vCPUs (Intel Xeon).", "r²SCAN relaxations and responses to fields and strains, for 1 phase, in our DFT code (96 atoms): 1,254 s on 16 vCPUs (Intel Xeon).", "the phases relaxed again in PBEsol, in our DFT code, with steps from PET-MAD (96 atoms): 37 s on 8 vCPUs (Intel Xeon).", "PBEsol relaxations and responses to fields and strains, for 1 phase, in our DFT code (96 atoms): 716 s on 16 vCPUs (Intel Xeon).", "the phases relaxed again in LDA, in our DFT code, with steps from PET-MAD (96 atoms): 54 s on 8 vCPUs (Intel Xeon).", "LDA relaxations and responses to fields and strains, for 1 phase, in our DFT code (96 atoms): 209 s on 16 vCPUs (AMD EPYC).", "HSE06 relaxations and responses to fields and strains, for 1 phase, in our DFT code (96 atoms): 11,845 s on 16 vCPUs (Intel Xeon)."]}